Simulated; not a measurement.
{"formula": "KCuMoCl6", "space_group": "C2/c", "property": "electric field gradients and quadrupole couplings", "method": {"name": "r²SCAN+U+rVV10 (U = 2.7 eV on Mo)", "program": "dft", "known_error": "In our tests on 74 crystals, none a known magnet or with a U, 83 quadrupole couplings lay typically 10% from the measured ones, but small ones can be far off, and in four salts with nearly degenerate d orbitals Fe's Mössbauer splittings were mostly 1.6 to 3 times too large."}, "notes": ["The gradients are for atoms at rest. Vzz is the tensor's principal value of largest size. A coupling is the size of eQVzz/h, for the isotope's tabulated quadrupole moment Q (Stone, IAEA, INDC(NDS)-0833, 2021). A site's number counts its element's sites in the structure's order.", "The gradients are those of the magnetic state, whose order, uneven filling of the orbitals or slight distortion can give a site a gradient or an asymmetry that the structure's symmetry forbids. Where it makes a site's atoms differ, the largest is given. An NQR line leaves out the hyperfine field of that order, which would split it.", "The remaining notes are on the crystal's structure and ground state.", "r²SCAN binds monovalent Cu in halides too weakly against divalent Cu and the metal, by 0.3 to 0.5 eV for each Cu atom in our tests against measurement. So it makes the real CuCl, CuBr and CuI unstable, and halides with less Cu too stable.", "r²SCAN+U+rVV10 can choose the wrong magnetic order, or give one to a crystal that really has none."], "caution": "The crystal's structure or ground state is in some doubt; see the notes after the results.", "values": {"sites": {"K": {"Vzz_1e21_V_per_m2": -1.55, "asymmetry": 0.06, "isotope": "39K", "quadrupole_coupling_size_MHz": 2.25, "highest_NQR_line_MHz": 1.13}, "Cu": {"Vzz_1e21_V_per_m2": -17.5, "asymmetry": 0.0, "Vzz_axis": "at 86° to its shortest bond (to Cl)", "isotope": "63Cu", "quadrupole_coupling_size_MHz": 92.9, "highest_NQR_line_MHz": 46.5}, "Mo": {"Vzz_1e21_V_per_m2": 2.83, "asymmetry": 0.08, "isotope": "95Mo", "quadrupole_coupling_size_MHz": 1.51, "highest_NQR_line_MHz": 0.451}, "Cl1": {"Vzz_1e21_V_per_m2": -11.8, "asymmetry": 0.43, "isotope": "35Cl", "quadrupole_coupling_size_MHz": 23.4, "highest_NQR_line_MHz": 12.0}, "Cl2": {"Vzz_1e21_V_per_m2": 10.5, "asymmetry": 0.46, "isotope": "35Cl", "quadrupole_coupling_size_MHz": 20.8, "highest_NQR_line_MHz": 10.7}, "Cl3": {"Vzz_1e21_V_per_m2": -13.3, "asymmetry": 0.5, "isotope": "35Cl", "quadrupole_coupling_size_MHz": 26.3, "highest_NQR_line_MHz": 13.7}}}, "structure": {"cell": {"a": 6.496, "b": 10.641, "c": 13.749, "beta": 92.54}, "sites": [["K", "4a", 0, 0, 0], ["Cu", "4e", 0, 0.319, 0.25], ["Mo", "4e", 0, 0.6554, 0.25], ["Cl", "8f", 0.1322, 0.4765, 0.3516], ["Cl", "8f", 0.1687, 0.1964, 0.8618], ["Cl", "8f", 0.1797, 0.1669, 0.3407]], "relaxed_in": "r²SCAN+U+rVV10 (U = 2.7 eV on Mo)", "starting_structure": "a calculated one from the Alexandria database"}, "ground_state": {"method": "r²SCAN+U+rVV10", "program": "dft", "energy_above_hull_meV_per_atom": 31, "magnetic_order": "antiferromagnetic"}, "notes_on_the_results": {"notes": ["By Löwdin's projections, Cu's d orbitals hold 9.42 electrons, and dxy + dx²−y² − (dxz + dyz)/2 − dz² is −0.54, with z along the axis of Vzz. These counts move charge from anions to cations, so they compare only between sites with like neighbours, and to about 0.03 electron. A positive imbalance makes Vzz more positive, but uneven p orbitals, which aren't counted, often outweigh it.", "The remaining notes are on the crystal's structure and ground state.", "The crystal's relaxation began in space group P-31c with 18 atoms in the primitive cell, and didn't keep that symmetry.", "The gap in r²SCAN+U+rVV10 may be too narrow, but a U on Mo or W can also open a gap in a crystal that is really a metal."]}, "run_times": {"this_property": ["r²SCAN+U+rVV10 single point with electric field gradients (36 atoms, 54 k-points, spin-polarised): 65 s on 16 vCPUs (AMD EPYC).", "r²SCAN+U+rVV10 single point (36 atoms, 54 k-points, spin-polarised): 91 s on 16 vCPUs (Intel Xeon).", "Together these used 42 vCPU-minutes."]}}